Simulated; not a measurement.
{"formula": "RbCeSi2O6", "space_group": "C2/c", "property": "effective masses", "method": {"name": "r²SCAN+U without spin–orbit coupling or phonons, as the bare bands' conductivity masses, averaged over each edge's carriers at 300 K", "program": "The DFT code and BoltzTraP2 26.3.1"}, "notes": ["A carrier's mass is the harmonic mean over directions.", "The distance to the next band is the least at one k-point, among the states within 0.1 eV of the edge.", "A density-of-states mass is that of one band with both spins which would hold as many carriers.", "The moments are held in their order, which a real crystal may have lost at 300 K. Another order, even of nearly the same energy, can halve or double a heavy mass.", "Values are capped at 50 mₑ. A heavier mass is only rough, and the interpolation's noise can make it far too light.", "These masses can depend strongly on the U, and with the same U two codes differed by a quarter in one of our tests. Real carriers in such a crystal may hop as small polarons, which are left out.", "Coordinates of k are in the reciprocal axes of the conventional cell.", "The remaining notes are on the crystal's structure and ground state.", "In our tests on UO₂, CeO₂ and CeF₃, the gap in r²SCAN+U was about 1 to 3 eV too narrow (against the measured gaps in Chen and Kaltsoyannis, J. Phys. Chem. C 126, 11426, 2022; Lukens et al., Chemical Science, 2023; and Itoh et al., Journal of Luminescence, 2009).", "r²SCAN+U can choose the wrong magnetic order, or give one to a crystal that really has none."], "caution": "Some of these results are doubtful; see the notes after them.", "structure": {"cell": {"a": 10.494, "b": 10.412, "c": 5.364, "beta": 99.14}, "sites": [["Rb", "4e", 0, 0.1707, 0.25], ["Ce", "4e", 0, 0.6234, 0.25], ["Si", "8f", 0.2223, 0.0804, 0.7875], ["O", "8f", 0.1213, 0.4248, 0.161], ["O", "8f", 0.1523, 0.2169, 0.7442], ["O", "8f", 0.1721, 0.0081, 0.0314]], "relaxed_in": "r²SCAN+U (U = 1 eV on Ce)", "starting_structure": "a calculated one from the Alexandria database"}, "values": {"electron_mass_mₑ": "over 50", "electron_masses_by_direction_mₑ": {"at 3° from c": "over 50", "at 3° from the normal to the bc plane": "over 50", "along b": "over 50"}, "electron_density_of_states_mass_mₑ": 24, "effective_density_of_conduction_states_at_300_K_per_cm3": 2.9e+21, "conduction_bottom_at": "near k = (0.23, 0.02, 0.36)", "distance_to_the_next_conduction_band_of_its_spin_eV": 0.0, "distance_to_the_conduction_bottom_of_the_other_spin_eV": 0.72, "hole_mass_mₑ": "over 50", "hole_masses_by_direction_mₑ": {"along c": "over 50", "normal to the bc plane": "over 50", "along b": "over 50"}, "hole_density_of_states_mass_mₑ": 26, "effective_density_of_valence_states_at_300_K_per_cm3": 3.4e+21, "valence_top_at": "zone-boundary point k = (0, 1, 0)", "distance_to_the_next_valence_band_of_its_spin_eV": 0.0, "distance_to_the_valence_top_of_the_other_spin_eV": 2.78}, "ground_state": {"method": "r²SCAN+U", "program": "dft", "energy_above_hull_meV_per_atom": 41, "magnetic_order": "ferromagnetic", "kind_of_order_is_decided_in_this_method": false}, "notes_on_the_results": {"notes": ["Electrons, whose edge lies at a point near k = (0.23, 0.02, 0.36): 98 mₑ at 3° from c, 310 at 3° from the normal to the bc plane and 370 along b, with a harmonic mean of 190. Their density-of-states mass, that of one band with both spins which would hold as many carriers as all their valleys do, is 23.9 mₑ. At the edge's own wavevector, the next band of its spin lies 0.03 eV higher. Among the states within 0.1 eV of the edge, that vertical distance falls to zero. The other spin's edge lies about 0.72 eV higher.", "Holes, whose edge lies at the zone-boundary point k = (0, 1, 0): 170 mₑ along c, 2900 normal to the bc plane and 3100 along b, with a harmonic mean of 460. Their density-of-states mass, that of one band with both spins which would hold as many carriers as all their valleys do, is 26.4 mₑ. At the edge's own wavevector, the next band of its spin lies 0.02 eV lower. Among the states within 0.1 eV of the edge, that vertical distance falls to zero. The other spin's edge lies about 2.78 eV lower.", "HSE06 puts the conduction bottom at Γ, so the electrons' masses may differ from these.", "HSE06 puts the valence top at Γ, so the holes' masses may differ from these.", "The gap of these bands, 2.07 eV, is well under HSE06's, 4.42, so their edges may be other states than the real ones, or have other shapes.", "The conduction band may be cerium's 4f, which r²SCAN misplaces.", "The remaining notes are on the crystal's structure and ground state.", "The magnetic order is undecided, since the lowest states are too close to rank with confidence."], "on_the_method": {"known_error": "We have no test on magnets or on bands as narrow as its electrons' and holes', whose masses depend strongly on the functional and the U, and whose real carriers often hop as small polarons."}}, "run_times": {"this_property": ["r²SCAN+U single point with band energies, 5 runs (20 atoms, 160 k-points, spin-polarised): from 23 s (bands at 1 k-point) to 2.6 min (bands at 320 k-points) on 16 vCPUs, summing to 6.0 min.", "BoltzTraP2, band interpolation and Boltzmann transport (20 atoms, 8 bands, 65 irreducible k-points): 5 s on 4 vCPUs (Intel Xeon).", "Together these used 96 vCPU-minutes."]}}